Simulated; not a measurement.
{"material": "amorphous Ge₃₄Si₃₁Se₃₅", "nominal_atomic_percent": {"Ge": 34.0, "Se": 35.0, "Si": 31.0}, "how_its_cells_were_made": "A learned potential (a NEP) cooled 6 melts of about 100 atoms (starting temperature 1200 K) at 0.7 K/ps, under 0.3 GPa, and another, PET-MAD, annealed them. VASP, in r²SCAN+rVV10 without spin, then relaxed each glass's atoms and volume at 0 K. The melts were cooled under a load, which was chosen to bring six trial glasses near their measured densities. So fast a quench leaves more disorder than a real glass has, and the composition may really crystallise or unmix.", "cell": "Number 4 of 6. One cell's values scatter about the glass's.", "atoms_in_the_cell": {"Ge": 34, "Se": 35, "Si": 31}, "structure": {"method": "A learned potential's quench, last relaxed in r²SCAN+rVV10 by our DFT code.", "cubic_cell_side_angstrom": 13.562, "positions_angstrom": {"Ge": [[3.76, 7.8, 1.75], [7.41, 0.85, 0.34], [11.78, 0.06, 1.53], [12.32, 12.06, 11.77], [2.58, 6.36, 0.18], [2.7, 3.95, 0.66], [2.38, 13.15, 11.0], [5.9, 3.46, 11.37], [0.62, 13.3, 1.11], [10.75, 12.01, 0.06], [2.21, 10.72, 11.3], [6.79, 5.57, 10.34], [6.12, 13.4, 8.19], [1.15, 0.29, 4.65], [4.19, 10.89, 12.77], [3.93, 4.23, 3.01], [7.52, 11.4, 11.36], [13.38, 9.38, 0.58], [5.88, 7.31, 12.17], [7.78, 10.99, 2.2], [8.78, 12.61, 4.03], [1.25, 11.02, 1.87], [0.45, 0.29, 12.26], [8.65, 5.92, 8.55], [5.01, 3.46, 0.05], [5.04, 1.1, 0.94], [0.26, 6.95, 0.86], [8.29, 12.13, 0.03], [6.17, 13.35, 10.7], [1.64, 0.46, 8.76], [9.31, 11.4, 9.71], [5.75, 10.76, 5.4], [4.4, 13.37, 12.41], [3.61, 10.27, 1.57]], "Se": [[11.87, 9.01, 8.38], [2.69, 3.57, 6.64], [3.88, 0.02, 5.4], [2.14, 0.95, 2.53], [5.17, 5.71, 8.4], [7.64, 1.63, 11.38], [5.04, 9.51, 9.23], [7.67, 5.84, 5.14], [0.57, 4.4, 11.6], [3.97, 2.64, 10.12], [0.48, 12.11, 7.85], [10.19, 0.15, 7.09], [5.41, 11.5, 2.99], [8.05, 2.88, 7.97], [10.94, 2.35, 11.59], [0.7, 3.77, 2.98], [6.17, 2.29, 4.8], [10.83, 5.4, 9.64], [13.42, 2.04, 9.01], [2.01, 9.9, 5.39], [8.89, 4.83, 13.26], [11.16, 12.88, 9.89], [5.38, 8.45, 5.59], [12.13, 11.12, 4.81], [2.86, 6.57, 3.77], [8.06, 8.33, 8.8], [11.23, 10.09, 1.4], [1.51, 7.59, 9.05], [9.22, 9.21, 5.52], [12.71, 6.65, 4.83], [10.94, 3.91, 6.65], [9.77, 7.5, 2.29], [12.26, 1.22, 4.88], [10.24, 8.51, 11.81], [3.49, 7.18, 11.69]], "Si": [[9.95, 9.16, 9.61], [4.46, 12.03, 7.02], [8.17, 4.32, 1.85], [0.75, 11.45, 4.24], [13.56, 9.99, 11.79], [2.33, 1.31, 6.57], [9.42, 2.16, 6.28], [9.25, 5.6, 3.47], [11.21, 4.89, 4.59], [8.1, 11.16, 5.79], [6.1, 2.05, 7.13], [10.94, 3.8, 13.36], [8.24, 1.44, 4.27], [11.2, 12.92, 3.74], [10.97, 2.3, 1.61], [2.74, 9.53, 9.32], [12.15, 3.11, 3.44], [13.19, 2.33, 11.27], [7.65, 8.45, 2.35], [6.02, 7.2, 1.09], [4.52, 3.54, 8.09], [2.38, 10.91, 7.45], [5.93, 4.93, 1.72], [8.33, 12.42, 7.74], [5.85, 9.65, 11.45], [8.68, 2.1, 2.04], [11.67, 6.81, 11.17], [7.42, 8.05, 4.66], [13.17, 8.31, 10.15], [0.6, 6.07, 3.12], [12.55, 5.49, 12.91]]}}, "density": {"method": "The volume that VASP's r²SCAN+rVV10 gave after the learned potential's quench.", "known_error": "It was about 4% under the measured density in 32 chalcogenide glasses and films.", "g_per_cm3": 4.06}, "thermal_conductivity": {"method": "Calculated by the harmonic theory of Allen and Feldman, in r²SCAN+rVV10 without spin, by our plane-wave PAW DFT code. That relaxed the cell's atoms again at its volume, to 0.003 eV/Å, and found its force constants by perturbation theory, at 300 eV and Γ. They were interpolated to 4×4×4 wavevectors. The long-ranged forces of the Born charges are left out in this cell, where the filled and empty levels at that k-point, which may be a defect's, lie within 0.5 eV, and the levels there are smeared by 0.05 eV. A mode's diffusivity sums its couplings to the others by the heat flux, and we gave that sum's delta function a Gaussian's standard deviation of 0.58 meV, which is four spacings of the lower half of the modes. The modes have Bose–Einstein statistics, and the structure is frozen at every temperature. Anharmonicity, the long free paths of sound waves, any electrons' heat and a film's interfaces are left out.", "known_error": "It usually reads low, and it failed its check on changes. For about 35 chalcogenide glasses and films at room temperature, it gave a median of about 0.75 of the measured value, and 0.6 to 1.15 for eight in ten. Most bulk selenides read about 0.7, as did Ge₂Sb₂Te₅, the best-measured film, while one laboratory's films and two Te-rich glasses mostly read high. It followed the changes among bulk Ge–Ga–Se glasses, but among like tellurides it did worse than assuming none. Other temperatures are unchecked, and many such glasses soften or crystallise below 600 K.", "at_300_k_w_per_m_k": 0.246, "along_x_y_and_z_at_300_k_w_per_m_k": [0.256, 0.253, 0.228], "by_temperature_w_per_m_k": {"100 K": 0.205, "150 K": 0.227, "200 K": 0.237, "250 K": 0.243, "300 K": 0.246, "400 K": 0.249, "500 K": 0.251, "600 K": 0.252}}, "run_times": ["r²SCAN+rVV10 relaxation, perturbation theory and Allen–Feldman sums in our DFT code (100 atoms): 670 s on 16 vCPUs (AMD EPYC)."]}